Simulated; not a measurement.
{"formula": "Ti4Pd4Au", "space_group": "I4/mmm", "property": "orbital make-up of the electronic states", "method": {"name": "r²SCAN, with Löwdin's projections of the states", "program": "our DFT code", "known_error": "In our tests on 61 crystals, our DFT code and VASP agreed within 0.05 eV on a centre and 1 point on a share nine times in ten, but another choice of orbitals often changes a share by 10 to 60% of itself, and typically moves a centre by 0.1 eV, or by 0.3 for an early metal's d and 0.7 for a metal's p."}, "notes": ["Our DFT code projects the states on free atoms' orbitals, made orthogonal by Löwdin's method, and our own script averages over energy, so counts and shares are approximate.", "A shell's centre is the mean energy of the middle 80% of its filled states, over all its element's atoms, and its marks are the means around their 10% and 90% points. Its count includes its share of the bonds, so a formally empty shell has one too.", "Energies are from the Fermi level, and states are counted down to −12 eV, or −17 for Ti 3d. A shell may have gaps between its marks, so its centre is a mean and needn't be a level. Weight in a distant band can pull a mark far out, and the centre too.", "Densities of states are of both spins, and are converged to about 5%, except beside narrow peaks and in dips. Those at the Fermi level are averaged over about 0.1 eV, so beside a steep edge they take in its tail.", "The rest of the states lies in shells that aren't named, such as most elements' outer s, or in no orbital, as between the atoms. Most metals' empty p shells aren't projected on, so their neighbours' counts and shares take in part of that weight.", "These states are calculated without spin–orbit coupling, which would split Au 5d."], "caution": "The crystal's structure or ground state is in some doubt; see the notes after the results.", "values": {"filled_shells": {"Ti 3d": {"electrons_per_atom": 2.8, "centre_eV": -1.8, "lower_mark_eV": -4.7, "upper_mark_eV": -0.2}, "Pd 4d": {"electrons_per_atom": 9.3, "centre_eV": -3.67, "lower_mark_eV": -5.4, "upper_mark_eV": -2.1}, "Au 5d": {"electrons_per_atom": 9.6, "centre_eV": -5.51, "lower_mark_eV": -6.3, "upper_mark_eV": -3.1}}, "states_at_the_fermi_level_per_eV_per_atom": 0.9, "mean_states_per_eV_per_atom_in_ranges_from_the_fermi_level": {"−1.5 to 0 eV": 0.69, "−0.3 to 0 eV": 0.76, "0 to 0.3 eV": 1.17, "0 to 1.5 eV": 1.14}, "shares_at_the_fermi_level_percent": {"Ti 3d": 72, "Pd 4d": 15, "Au 5d": 2, "the rest": 11}, "states_at_the_fermi_level_per_eV_per_atom_of_its_element": {"Ti 3d": 1.45, "Pd 4d": 0.3, "Au 5d": 0.14}}, "structure": {"cell": {"a": 8.435, "c": 3.959}, "sites": [["Ti", "8i", 0.3289, 0, 0], ["Pd", "8h", 0.3305, 0.3305, 0], ["Au", "2a", 0, 0, 0]], "relaxed_in": "r²SCAN", "starting_structure": "a calculated one from the Alexandria database"}, "ground_state": {"method": "r²SCAN", "program": "our DFT code", "energy_above_hull_meV_per_atom": 92, "magnetic_order": "ferromagnetic", "kind_of_order_is_decided_in_this_method": false}, "notes_on_the_results": {"notes": ["Within 1.5 eV of the Fermi level the density of states, per eV and atom and averaged over about 0.1 eV, is highest (1.36) at +1.20 eV. Within 1.5 eV of the Fermi level it is lowest (0.46) at −0.65 eV.", "The remaining notes are on the crystal's structure and ground state.", "The magnetic order is undecided, since the lowest states are too close to rank with confidence. DFT often gives a metal weak moments that the real one lacks, so this one's may not be real."]}, "run_times": {"this_property": ["Our DFT code, r²SCAN single point with density of states (9 atoms, 10×10×10 k-mesh, 18×18×18 k-mesh for the density of states, spin-polarised): 1.8 min on 16 vCPUs (Intel Xeon)."]}}